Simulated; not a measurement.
{"fragment": "CH2CHCHC", "formula": "C4H4", "face": "γ-TiAl(110)", "about": "Part of a network of reactions for the thermal atomic layer deposition of TiAl on itself. The slab was cut from the crystal at rev-vdW-DF2's lattice (a = 2.808, c = 4.064 Å), and is 8.4 Å thick, with its lowest 57% of atoms held and Al outermost. Its indices are those of the usual four-atom cell, whose a is √2 times that one. In rev-vdW-DF2 it had the lowest surface energy, by only 1 to 3%, of 8 endings of 5 low-index faces that aren't polar, each in its smallest cell, at chemical potentials midway between those of the film's equilibria with its two neighbouring solids. In rev-vdW-DF2's tests of this slab with Cl, CO and an adatom, a finer k-mesh than the energies' moved an energy of adsorption by up to 0.02 eV (1.3%), a wider cell (where the site was the same) by 0.02 eV (1.4%), and more held layers by 0.09 eV (6.0%), where the percentages are of those energies' mean size. The film is taken to be this form of the crystal, though it may grow in another, or be amorphous. The clean slab has no moment in rev-vdW-DF2, but r²SCAN+rVV10 has a magnetic state that is 5 meV an atom lower, which isn't used.", "method": "Plane-wave PAW DFT. rev-vdW-DF2 made the structures and vibrations, from starts that learned potentials proposed, and r²SCAN+rVV10, optB88-vdW and RPBE are single points on those structures. optB88-vdW is close kin to rev-vdW-DF2, so their agreement shows little, and RPBE has no dispersion, so it binds large fragments too weakly. A star marks what is adsorbed. Each fragment is alone in its cell on a clean face, where a film that grows is crowded and rough. Energies are electronic, with no zero-point energy unless they say so. The slab is Al48Ti36, with its lowest 48 atoms held, in a cell of 1.37 nm² by 25 Å, with a dipole correction. Its k-mesh is 2×2 shifted for structures and 3×3 for energies, which are extrapolated from a Gaussian smearing of 0.2 eV. Each energy had a search for lower electronic states. rev-vdW-DF2's also tested for a magnet, and the other methods have spin only where it found one. Free molecules and solids were relaxed in rev-vdW-DF2 too, in cells and meshes of their own, and each method has one cutoff for them and the slab. Atoms count as bonded within 1.22 times the sum of their covalent radii plus 0.1 Å, and hollows of different stacking aren't told apart. Wavenumbers are with the slab held still, so by the reduced mass the stretch of a bond to one of its atoms is too low, by up to about half where that atom is much the lighter.", "search": "The learned potential PET-MAD relaxed 112 starts, which were made by docking it at random sites. It then tried 64 changes to the lowest. Another learned potential relaxed 144 more starts. DFT relaxed 4 of the proposed structures.", "known_errors": ["Against 9 binding energies of H, O and small molecules on Ru, Rh and Ir, derived from measurements, the mean absolute error was 0.33 eV (29% of the mean size) in rev-vdW-DF2, 0.49 (43%) in r²SCAN+rVV10, 0.33 (29%) in optB88-vdW and 0.29 (25%) in RPBE. In rev-vdW-DF2, all of them were too strong. RPBE's error is mostly that of NH₃ and two alkanes, which it binds too weakly or not at all. In rev-vdW-DF2, 7 differences between them of over 0.2 eV (0.61 on average) were 25% off, and 100% had the right sign. So rev-vdW-DF2 missed our pass mark (0.2 eV and 25%, with differences under 50% off and 85% right in sign). Trends between faces are barely tested. No measured case had a halogen, a precursor or a large ligand, or was on Mo or a compound.", "A random 75 early fragments were searched again, about three times as hard and from another seed. In rev-vdW-DF2 that found a state over 0.1 eV lower (3% of a mean formation energy) in 6 of them, by at most 0.8 eV. The larger ones among them had had about 50 to 65 starts on PET-MAD, where later ones have 112."], "first_starts_that_became_something_else_on_PET-MAD": {"cyclo[CCH(CH2)CH]*": 4}, "formation_energy_eV": {"reaction": "4 CH4(g) → CH2CHCHC* + 6 H2(g)", "rev-vdW-DF2": 3.93, "r²SCAN+rVV10": 4.45, "optB88-vdW": 3.86, "RPBE": 5.13, "range": "1.27 eV, 29% of their mean size (0.59 eV without RPBE)", "signs": "agree"}, "in_rev-vdW-DF2": {"bonded": "C to 2 Al and 2 Ti; C to 1 Al (×2)", "bonds_to_the_slab_Å": {"C1–Ti(s)": [2.01, 2.35], "C1–Al(s)": [2.11, 2.12], "C2–Al(s)": [2.24], "C6–Al(s)": [2.09]}, "own_bonds_Å": {"C1–C2": 1.47, "C2–H3": 1.1, "C2–C4": 1.4, "C4–H5": 1.1, "C4–C6": 1.45, "C6–H7": 1.1, "C6–H8": 1.1}, "bader_charge_e": -2.41, "bader_charges_e": {"C1": -1.62, "C2": -0.27, "H3": 0.02, "C4": -0.05, "H5": 0.03, "C6": -0.54, "H7": 0.02, "H8": 0.01}, "work_function_eV": {"clean": 4.29, "with_it": 4.09}, "d_band_centre_of_the_bonded_atoms_when_clean_eV": 1.13, "largest_move_of_a_slab_atom_Å": 0.24, "poses_and_their_eV_above_it_on_the_structures_mesh": [["C to 2 Al and 2 Ti; C to 1 Al (×2)", 0.0], ["C to 2 Al and 2 Ti; C to 1 Ti; C to 1 Al (×2)", 0.31], ["C to 2 Al and 2 Ti; C to 1 Al", 0.32], ["C to 2 Al and 2 Ti; C to 1 Al (×3)", 0.44]], "structure_Å": "C1 0.00 0.00 0.38; C2 0.55 -0.20 1.72; H3 0.47 -1.19 2.20; C4 1.20 0.79 2.46; H5 1.72 0.44 3.36; C6 1.29 2.20 2.14; H7 0.31 2.66 1.92; H8 1.83 2.79 2.90; Ti(s) -0.05 -1.64 -1.31; Ti(s) 0.00 1.12 -1.30; Al(s) -2.08 -0.22 0.08; Al(s) 2.08 -0.30 0.09; Al(s) 2.07 2.57 0.23"}, "run_times": ["a search for a fragment's poses with the learned potential PET-MAD (92 atoms): 804 s on 16 vCPUs (Intel Xeon).", "relaxations with a learned potential, and not DFT (92 atoms): 21 s on one shared H100.", "rev-vdW-DF2 relaxation of a slab, 5 runs (84 to 92 atoms): 24 to 255 s each on 16 vCPUs (AMD EPYC, Intel Xeon).", "rev-vdW-DF2 single point on a slab, with a search for lower electronic states, 3 runs (84 to 92 atoms): 22 to 844 s each on 16 vCPUs (AMD EPYC, Intel Xeon).", "r²SCAN+rVV10 single point on a slab, with a search for lower electronic states, 2 runs (84 to 92 atoms): 85 to 414 s each on 16 vCPUs (AMD EPYC, Intel Xeon).", "optB88-vdW single point on a slab, with a search for lower electronic states, 2 runs (84 to 92 atoms): 35 to 61 s each on 16 vCPUs (AMD EPYC).", "RPBE single point on a slab, with a search for lower electronic states, 2 runs (84 to 92 atoms): 26 to 82 s each on 16 vCPUs (AMD EPYC, Intel Xeon).", "rev-vdW-DF2 force constants of an adsorbate by finite differences in the DFT code, 2 runs (92 atoms): 908 to 1,141 s each on 16 vCPUs (Intel Xeon)."]}